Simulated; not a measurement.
{"property": "XPS core-level shifts at a defect", "host": "In₀.₅Ga₀.₅As, with In and Ga in alternate (001) planes (the real alloy is mostly random)", "formula": "InGaAs2", "space_group": "P-4m2", "defect": "Sn on a site of In next to an interstitial H", "symbol": "Sn_In–H_i(0)", "charge": 0, "series": ["Core-level shifts of Sn in In₀.₅Ga₀.₅As, with In and Ga in alternate (001) planes (the real alloy is mostly random)", "Core-level shifts of the host's atoms around a guest on a site of In next to an interstitial H in In₀.₅Ga₀.₅As, with In and Ga in alternate (001) planes (the real alloy is mostly random)"], "method": "Every value is calculated by DFT, and not measured, in the plane-wave PAW program VASP 6.6.1. The cell has 216 sites, on a lattice from r²SCAN in our DFT code, with one mean-value k-point, a cutoff of 410 eV, a finer grid for the density than usual and the PAW files As_GW, Ga_GW, H, In and Sn_d. The start is the lowest state of this charge in an earlier search of many sites, shapes and spins, in r²SCAN and HSE06. Its relaxation is in the meta-GGA r²SCAN, as a closed shell. That state's bonds, charges and core levels are used to choose at most three atoms, within 5.5 Å of the defect. On that structure, r²SCAN, the screened hybrid HSE06 and the GGA PBEsol give each one's binding energy as the difference of two total energies (ΔSCF), without and with a whole core hole. Its electron leaves the cell, the valence electrons relax, and the atoms and the other core electrons are held. The hole has no spin, and there is no spin–orbit coupling. Such an energy holds a constant of the PAW file, so only its shift is given, from a reference in the same supercell. Our own code aligns each cell with the perfect one by its far atoms' core levels, and takes out the potential of a charged defect's images, as Kumagai and Oba's point charges (Phys. Rev. B 89, 195205) in the crystal's calculated static permittivity. Bader charges are from critic2, with the smooth valence density summed in the whole density's basins, so they can differ from all-electron ones. The warm-ups start from neutral atoms' density, which in a charged cell draws a harmless warning from VASP's mixer (BRMIX).", "definitions": "A positive shift is to a higher binding energy. It's that between two peaks of one sample, with one Fermi level, in the limit of few defects. A defect that moves the Fermi level also moves all the peaks together, which isn't counted. A charged defect's own potential is counted, with no screening by free carriers or by a nearby defect of the other sign. The initial-state part is from the Kohn–Sham core level in the ground state, and the screening part is the rest, which is negative where the electrons screen the hole better than at the reference. The final state is the one that an SCF with a closed shell reached, and there are no satellites, widths or intensities. Few atoms lie beside a dilute defect, so a shift doesn't show that its peak could be seen. A small v is a vacancy.", "lab_check": "This method missed its lab check, whose mark was a mean miss of 25%. On 36 shifts of a host's atom with one or two known bonds changed, r²SCAN's mean miss was 0.63 eV, or 56% of the measured shifts' mean size (59% in HSE06 and 52% in PBEsol). Of the 34 that were measured at 0.3 eV or more, it gave 33 the right sign and 1 almost no shift, but it gave the smaller shift of Si–H in silicon the wrong sign. All are lines of O, C, Si, Ge or As, so no metal's line was checked, and none was measured at a lone defect in a bulk crystal. They are of the same bond at a surface, at an interface or in a film, where its strain, screening and charge differ. Our shift was too large in 13 of the 14 where our defect was charged (mostly O–H), and too small in 15 of the 22 where it was neutral. On 6 shifts between two forms of a guest, mostly in heavily doped or implanted samples, r²SCAN's mean miss was 2.55 eV (89%), with every sign right. Most of that miss is from two shifts in SiO₂ between forms of opposite charge, which it made about 2.5 times too large.", "known_error": "In our tests in r²SCAN, a cell about twice as large moved 35 shifts at 16 charged defects by a mean 0.02 eV (1.5% of their mean size) and at most 0.08, and 12 shifts at 6 neutral ones by a mean 0.04 eV (6%) and at most 0.15, at a deep defect in silicon. A cutoff of 600 eV with harder PAW files for the light elements moved 20 shifts by a mean 0.01 eV (0.7%). Like atoms' core levels in the perfect cells differ by up to 0.04 eV, and mostly by under 0.01, so a shift of under 0.1 eV means little. Searching 61 defects again, with three times the random moves, found a lower state at 7 of their 183 stable charges (4%).", "notes": ["H has no core level.", "With one k-point, atoms that should be alike beside a deep defect in silicon can differ in their places and shifts, and the most shifted of them is the one given. This host's narrow gap probably gives it the same error.", "This PAW file for As freezes the shallow 3d shell that holds the hole, which can put its shifts off, above all beside O or F. "], "lines": [{"line": "Sn 3d", "atom": "Sn2", "which": "the defect's own Sn", "neighbours_in_r²SCAN": "1 H at 1.83 Å and 4 As at 2.61 to 2.88 Å", "Bader_charge_in_r²SCAN_e": 0.97, "against": "the line of Sn_In(+1) in the same crystal", "shift_eV": {"r²SCAN": -0.68, "HSE06": -0.67, "PBEsol": -0.63}, "agreement_between_methods": "The three methods agree on the sign. They span 0.05 eV, or 8% of their mean size.", "parts_in_r²SCAN_eV": {"initial_state": -0.71, "screening": 0.03}, "alignment_and_images_included_in_r²SCAN_eV": -0.15, "reference_sites_in_r²SCAN": [{"neighbours": "4 As at 2.62 Å", "Bader_charge_e": 0.81}]}, {"line": "As 3d", "atom": "As5", "which": "the As whose bonds the defect changes most, or one of several such, which is on or near a site of its own, 2.6 Å from the nearest part of the defect", "neighbours_in_r²SCAN": "2 Ga at 2.48 to 2.50 Å, 1 Sn at 2.61 Å and 1 In at 2.64 Å", "Bader_charge_in_r²SCAN_e": -0.67, "against": "the line of As in the perfect crystal", "shift_eV": {"r²SCAN": 0.12, "HSE06": 0.12, "PBEsol": 0.1}, "agreement_between_methods": "The three methods don't settle the sign, as at least one is within 0.1 eV of zero. They span 0.02 eV, or 18% of their mean size.", "parts_in_r²SCAN_eV": {"initial_state": 0.17, "screening": -0.05}, "alignment_and_images_included_in_r²SCAN_eV": 0.02, "reference_sites_in_r²SCAN": [{"neighbours": "2 Ga at 2.48 Å and 2 In at 2.63 Å", "Bader_charge_e": -0.69}]}], "structure_in_r²SCAN": {"shape": "One H lies between the sites, with 1 Sn at 1.83 Å, 1 In at 2.48 Å and 2 Ga at 2.67 Å. One Sn lies 0.52 Å from a 4-fold site of In, with 1 H at 1.83 Å and 4 As at 2.61 to 2.88 Å. Those two atoms are 1.83 Å apart.", "largest_force_eV_per_Å": 0.03, "triplet_above_the_closed_shell_at_this_structure_and_k_point_eV": 1.19, "nearest_and_most_shifted_atoms": {"columns": "atom, x, y and z (Å from the defect's middle), Bader charge (e), and initial-state shift (eV; As 3d, Ga 2p, In 3d and Sn 3d) from its own site in the perfect crystal, or for one of the defect's own atoms from its reference. The initial-state shifts of Ga and In are rough here, with the d shell frozen, which has moved them by up to 0.6 eV, or more than their size", "rows": ["H1 -0.001 -0.773 -0.487 -0.45 –", "Sn2 0.001 0.774 0.488 +0.97 -0.71", "In3 0.001 -2.912 0.759 +0.75 -0.04", "As4 -2.174 1.258 -0.869 -0.67 +0.17", "As5 2.176 1.257 -0.868 -0.67 +0.17", "As6 0.002 -0.924 2.508 -0.68 +0.07", "Ga7 -2.072 -0.878 -2.169 +0.70 +0.01", "Ga8 2.075 -0.878 -2.170 +0.70 +0.01", "As9 0.001 3.058 2.243 -0.67 -0.03", "As10 0.001 -0.861 -3.527 -0.68 +0.01", "As11 -2.093 -2.964 -0.824 -0.68 -0.02", "As12 2.095 -2.963 -0.824 -0.68 -0.02", "In13 -4.196 1.217 0.823 +0.70 +0.04", "In14 4.198 1.217 0.823 +0.71 +0.04", "Ga15 -2.108 -0.871 3.804 +0.68 -0.01", "Ga16 2.110 -0.870 3.804 +0.68 -0.01", "As17 0.001 -5.013 2.380 -0.70 -0.05"]}, "references": {"Sn_In(+1)": "One Sn lies on a 4-fold site of In, with 4 As at 2.62 Å."}, "primitive_cell_Å": ["4.1530 0.0000 0.0000", "0.0000 4.1530 0.0000", "0.0000 0.0000 5.9224"], "supercell_matrix": [[3, -3, 0], [3, 3, 0], [0, 0, 3]], "nearest_image_Å": 17.6}, "run_times": ["r²SCAN relaxation in VASP, with core levels and a triplet's single point, 2 runs (216 to 217 atoms): 1,628 to 1,684 s each on 16 vCPUs (AMD EPYC).", "r²SCAN relaxation of the perfect cell in VASP, with core levels (216 atoms): 1,506 s on 16 vCPUs (AMD EPYC).", "r²SCAN single point in VASP, and its Bader charges in critic2, 3 runs (216 to 217 atoms): 728 to 1,123 s each on 16 vCPUs (AMD EPYC, Intel Xeon).", "r²SCAN single points without a core hole and with each, in VASP, from a semilocal warm-up, 3 runs (216 to 217 atoms): 1,099 to 1,585 s each on 16 vCPUs (AMD EPYC, Intel Xeon).", "HSE06 single point without a core hole, in VASP, from a semilocal warm-up, 3 runs (216 to 217 atoms): 2,747 to 3,449 s each on 16 vCPUs (AMD EPYC, Intel Xeon).", "HSE06 single point with a core hole, in VASP, from a semilocal warm-up, 4 runs (216 to 217 atoms): 2,370 to 3,336 s each on 16 vCPUs (AMD EPYC, Intel Xeon).", "PBEsol single points without a core hole and with each, in VASP, from a semilocal warm-up, 3 runs (216 to 217 atoms): 590 to 1,661 s each on 16 vCPUs (AMD EPYC, Intel Xeon).", "PBEsol single point without a core hole, in VASP, from a semilocal warm-up (216 atoms): 262 s on 16 vCPUs (AMD EPYC)."]}